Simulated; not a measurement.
{"formula": "SrPdBN", "space_group": "P4/nmm", "property": "relaxed structure and formation energy", "method": {"name": "r²SCAN", "program": "dft", "known_error": "On compounds other than oxides and halides in our tests, it missed measured formation enthalpies by 0.06 eV per atom and volumes by 1.6% on average. Its competing phases and elements may have used any of our builds. Put on one zero, their energies agreed within 0.13 meV per atom in nine of ten, but about one magnetic run in fifty ended in another state."}, "notes": ["A learned potential took the relaxation's first steps, and DFT finished it. No distortion of lower symmetry was looked for, except any that an order of spins or orbitals brings, so the crystal may be unstable against one.", "The hull is built from a list of measured and predicted phases of these elements, in the same method. Most of those were relaxed by a learned potential and then loosely by DFT, which in a few left the potential's cell as it was.", "In our tests the cohesive energies of 22 transition metals missed by 0.4 eV per atom on average, and a compound carries its elements' errors in proportion.", "Our list of phases has no other structure of this formula, so none was compared."], "caution": "Some of these results are doubtful; see the notes after them.", "structure": {"origin_choice": 2, "cell": {"a": 3.892, "c": 7.822}, "sites": [["Sr", "2c", 0.25, 0.25, 0.3333], ["Pd", "2a", 0.75, 0.25, 0], ["B", "2c", 0.25, 0.25, 0.8415], ["N", "2c", 0.25, 0.25, 0.6677]], "relaxed_in": "r²SCAN", "before_relaxation": {"source": "a calculated one from the Alexandria database", "space_group": "P4/nmm", "origin_choice": 2, "cell": {"a": 3.913, "c": 7.901}, "sites": [["Sr", "2c", 0.25, 0.25, 0.3333], ["Pd", "2a", 0.75, 0.25, 0], ["B", "2c", 0.25, 0.25, 0.8398], ["N", "2c", 0.25, 0.25, 0.667]]}}, "values": {"formation_energy_eV_per_atom": -0.988, "energy_above_hull_meV_per_atom": 17, "cohesive_energy_eV_per_atom": 5.21, "band_gap_eV": 0.0, "states_at_fermi_level_per_eV_per_atom": 0.05, "unenhanced_sommerfeld_coefficient_mJ_per_K2_per_mol_of_atoms": 0.11, "density_g_per_cm3": 6.13, "volume_Å3_per_atom": 14.81, "magnetic_order": "none", "dimensions_of_bonding": 3, "is_polar": false, "nearest_neighbours_Å": {"B–N": 1.36, "Pd–B": 2.31, "Sr–N": 2.62}, "neighbours": {"Sr": "5 N (1 at 2.62 and 4 at 2.75 Å) [SrN₅ square pyramid]", "Pd": "4 B at 2.31 Å and 4 Pd at 2.75 Å [PdB₄ tetrahedron, angles 107 to 115°]", "B": "1 N at 1.36 Å and 4 Pd at 2.31 Å", "N": "1 B at 1.36 Å and 5 Sr (1 at 2.62 and 4 at 2.75 Å)"}, "shortest_distances_of_other_pairs_Å": {"Sr–B": 3.07, "Sr–Pd": 3.25, "Sr–Sr": 3.79}, "lowest_mixture_of_other_formulas": [{"formula": "SrPd2", "space_group": "Fd-3m", "share_of_atoms": 0.375, "formation_energy_eV_per_atom": -0.661, "structure_is_from": "the Materials Project"}, {"formula": "Sr3B2N4", "space_group": "P2_12_12_1", "share_of_atoms": 0.338, "formation_energy_eV_per_atom": -1.288, "structure_is_from": "OQMD"}, {"formula": "BN", "space_group": "P6_3/mmc", "share_of_atoms": 0.2, "formation_energy_eV_per_atom": -1.379, "structure_is_from": "the Materials Project"}, {"formula": "SrB6", "space_group": "Pm-3m", "share_of_atoms": 0.087, "formation_energy_eV_per_atom": -0.527, "structure_is_from": "the Materials Project"}], "energy_above_that_mixture_meV_per_atom": 17}, "notes_on_the_results": {"notes": ["The states at the Fermi level are averaged over about 0.1 eV. Its bands overlap so little that this average may be what gives it most of them, so they and the Sommerfeld coefficient are only rough.", "Through its 5 N, Sr shares edges with 8 Sr, and corners with 4 Sr (Sr–N–Sr 180°). That count leaves out Pd and B.", "The formation energy is relative to fcc Sr (ferromagnetic in r²SCAN, unlike the real metal; the moments lower that metal by about 8 meV per Sr atom), fcc Pd (ferromagnetic in r²SCAN, unlike the real metal; the moments lower that metal by about 10 meV per Pd atom), α-rhombohedral B and N₂ molecules.", "No moments survive from a start with parallel spins.", "It has no gap, as the valence and conduction bands overlap, by at least 0.10 eV.", "Its bands, in r²SCAN, touch or overlap only slightly, and that functional can close a real gap."]}, "run_times": {"relaxation_and_ground_state": ["The learned potential PET-MAD, first guess at the structure, which DFT may not use (8 atoms): 13 s on 4 vCPUs (AMD EPYC).", "r²SCAN single point, 5 runs (8 atoms): from 7 s (72 k-points, spin-polarised) to 11 s (512 k-points) on 4 vCPUs (AMD EPYC), summing to 44 s.", "r²SCAN relaxation (8 atoms, 300 k-points, 6 steps): 16 s on 4 vCPUs (AMD EPYC).", "r²SCAN single point with band energies, 3 runs (8 atoms, 384 k-points): from 9 s (bands at 17 k-points) to 15 s (bands at 175 k-points) on 4 vCPUs (AMD EPYC), summing to 38 s.", "r²SCAN single point with band energies (8 atoms, 384 k-points, bands at 540 k-points): 8 s on 16 vCPUs (AMD EPYC).", "Together these used 9.5 vCPU-minutes."]}}